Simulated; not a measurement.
{"formula": "Ag3NiSb3S8", "space_group": "R-3m", "property": "magnetic ground state among collinear orders", "method": {"name": "r²SCAN", "program": "dft", "known_error": "On metals of V to Ni other than oxides and halides in our tests, it told rightly whether a magnet has a net moment or is an antiferromagnet in 82 of 96, made strong magnets' net moments 14% too large on average, and gave moments to 13 of 22 that have no magnetic order. Its competing phases and elements may have used any of our builds. Put on one zero, their energies agreed within 0.13 meV per atom in nine of ten, but about one magnetic run in fifty ended in another state."}, "notes": ["The moments are spins alone, and a site's is that within a sphere whose radius is about 0.4 of its atom's shortest bond.", "A label such as S2 counts that element's sites, in the structure's order.", "The values with spin–orbit coupling rest on a further run, with no atom moved and the spins started along c. All the others leave it out.", "Plain r²SCAN's moments in the antiferromagnetic metals that we tested were about right where the measured ones are large, but 1 to 2 μB too high where those are about 2 μB or less. Plain r²SCAN also gives moments, small or large, to many metals that have no magnetic order.", "Without a U, r²SCAN can turn an insulating sulfide or selenide with moments into a metal, as r²SCAN did GaV₄S₈ in our tests, though most such metals had no gap in HSE06 either."], "caution": "Some of these results are doubtful; see the notes after them.", "structure": {"cell": {"a": 7.536, "c": 18.949}, "sites": [["Ag", "9d", 0.5, 0, 0.5], ["Ni", "3a", 0, 0, 0], ["Sb", "9e", 0.5, 0, 0], ["S", "6c", 0, 0, 0.2492], ["S", "18h", 0.1544, 0.8456, 0.0767]], "relaxed_in": "r²SCAN", "starting_structure": "a calculated one from the Alexandria database"}, "values": {"magnetic_order": "antiferromagnetic", "kind_of_order_is_decided_in_this_method": true, "net_moment_μB_per_formula_unit": 0.0, "site_moments_μB": {"Ni": [1.45, -1.45], "S2": [0.07, -0.07]}, "with_spin_orbit": {"sizes_of_spin_moments_μB": {"Ni": 1.45}}, "without_it_on_the_same_k_points": {"sizes_of_spin_moments_μB": {"Ni": 1.46}}, "list_of_orders": [{"order": "the ground state's order (spins opposed in 2/3 of the Ni–Ni pairs at 7.54 Å and 2/3 at 7.67 Å)", "energy_meV_per_magnetic_atom": -11.0}, {"order": "spins opposed in 2/3 of the Ni–Ni pairs at 7.54 Å and 1/3 at 7.67 Å", "energy_meV_per_magnetic_atom": -8.8}, {"order": "spins opposed in none of the Ni–Ni pairs at 7.54 Å and all at 7.67 Å", "energy_meV_per_magnetic_atom": -7.5}, {"order": "parallel spins", "energy_meV_per_magnetic_atom": 0}]}, "ground_state": {"method": "r²SCAN", "program": "dft", "energy_above_hull_meV_per_atom": 80}, "notes_on_the_results": {"notes": ["By their coarse meshes of k-points, the list's energies can be several meV off.", "Spins are opposed in 2/3 of the Ni–Ni pairs at 7.54 Å and in 2/3 at 7.67 Å. The spins form alternating (012) layers, 5.4 Å apart. With its spins parallel, the net moment is 2.06 μB per formula unit, which counts the spin outside the spheres too.", "This is the lowest state found from seven collinear starts. The list's distances and energies, per Ni, are from rougher runs with fewer k-points, on the structure relaxed from parallel spins. With the full k-points, and relaxed only where that promised a gain, this state lies 10.5 meV per Ni below parallel spins. Relaxing this order promised next to no gain, so its structure is the one to which the parallel start relaxed. The list leaves out the state without moments, which lies at +840."]}}